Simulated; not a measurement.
{"fragment": "NH", "formula": "HN", "face": "δ-Ni₂Si(100)", "about": "Part of a network of reactions for the thermal atomic layer deposition of Ni2Si on itself. The slab was cut from the crystal at rev-vdW-DF2's lattice (a = 5.016, b = 3.715, c = 7.040 Å), and is 6.9 Å thick, with its lowest 44% of atoms held and Ni outermost. In rev-vdW-DF2 it had the lowest surface energy, by only 1 to 3%, of 57 endings of 9 low-index faces that aren't polar, each in its smallest cell, at chemical potentials midway between those of the film's equilibria with its two neighbouring solids. In rev-vdW-DF2's tests of this slab with Cl, CO and an adatom, a finer k-mesh than the energies' moved an energy of adsorption by up to 0.007 eV (0.5%), a wider cell (where the site was the same) by 0.009 eV (0.7%), and more held layers by 0.07 eV (5.0%), where the percentages are of those energies' mean size. The film is taken to be this form of the crystal, though it may grow in another, or be amorphous.", "method": "Plane-wave PAW DFT. rev-vdW-DF2 made the structures and vibrations, from starts that learned potentials proposed, and r²SCAN+rVV10, optB88-vdW and RPBE are single points on those structures. optB88-vdW is close kin to rev-vdW-DF2, so their agreement shows little, and RPBE has no dispersion, so it binds large fragments too weakly. A star marks what is adsorbed. Each fragment is alone in its cell on a clean face, where a film that grows is crowded and rough. Energies are electronic, with no zero-point energy unless they say so. The slab is Ni48Si24, with its lowest 32 atoms held, in a cell of 1.05 nm² by 22.5 Å, with a dipole correction. Its k-mesh is 2×2 shifted for structures and 3×3 for energies, which are extrapolated from a Gaussian smearing of 0.2 eV. Each energy had a search for lower electronic states. rev-vdW-DF2's also tested for a magnet, and the other methods have spin only where it found one. Free molecules and solids were relaxed in rev-vdW-DF2 too, in cells and meshes of their own, and each method has one cutoff for them and the slab. Atoms count as bonded within 1.22 times the sum of their covalent radii plus 0.1 Å, and hollows of different stacking aren't told apart. Wavenumbers are with the slab held still, so by the reduced mass the stretch of a bond to one of its atoms is too low, by up to about half where that atom is much the lighter.", "search": "The learned potential PET-MAD relaxed 32 starts, which were made by docking it at random sites. It then tried 16 changes to the lowest. Another learned potential relaxed 48 more starts. DFT relaxed 5 of the proposed structures.", "known_errors": ["Against 9 binding energies of H, O and small molecules on Ru, Rh and Ir, derived from measurements, the mean absolute error was 0.33 eV (29% of the mean size) in rev-vdW-DF2, 0.49 (43%) in r²SCAN+rVV10, 0.33 (29%) in optB88-vdW and 0.29 (25%) in RPBE. In rev-vdW-DF2, all of them were too strong. RPBE's error is mostly that of NH₃ and two alkanes, which it binds too weakly or not at all. In rev-vdW-DF2, 7 differences between them of over 0.2 eV (0.61 on average) were 25% off, and 100% had the right sign. So rev-vdW-DF2 missed our pass mark (0.2 eV and 25%, with differences under 50% off and 85% right in sign). Trends between faces are barely tested. No measured case had a halogen, a precursor or a large ligand, or was on Mo or a compound.", "A random 75 early fragments were searched again, about three times as hard and from another seed. In rev-vdW-DF2 that found a state over 0.1 eV lower (3% of a mean formation energy) in 6 of them, by at most 0.8 eV. The larger ones among them had had about 50 to 65 starts on PET-MAD, where later ones have 112."], "formation_energy_eV": {"reaction": "NH3(g) → NH* + H2(g)", "rev-vdW-DF2": 0.09, "r²SCAN+rVV10": 0.07, "optB88-vdW": 0.05, "RPBE": 0.51, "range": "0.46 eV, 256% of their mean size (0.04 eV without RPBE)", "signs": "agree"}, "in_rev-vdW-DF2": {"bonded": "N to 2 Ni and 1 Si", "bonds_to_the_slab_Å": {"N1–Si(s)": [1.75], "N1–Ni(s)": [1.9, 1.93]}, "own_bonds_Å": {"N1–H2": 1.02}, "bader_charge_e": -1.1, "bader_charges_e": {"N1": -1.5, "H2": 0.39}, "work_function_eV": {"clean": 4.95, "with_it": 4.68}, "d_band_centre_of_the_bonded_atoms_when_clean_eV": -1.48, "largest_move_of_a_slab_atom_Å": 0.32, "wavenumbers_cm-1": "350 458 609 634 748 3416", "poses_and_their_eV_above_it_on_the_structures_mesh": [["N to 2 Ni and 1 Si", 0.0], ["N to 1 Ni and 1 Si", 0.2], ["N to 2 Ni and 1 Si", 0.21], ["N to 2 Ni and 1 Si", 0.24], ["N to 1 Ni and 1 Si", 0.39]], "structure_Å": "N1 0.00 0.00 0.85; H2 0.29 0.10 1.83; Si(s) 0.74 -0.86 -0.47; Ni(s) 0.05 1.46 -0.40; Ni(s) -1.72 -0.31 0.10"}, "run_times": ["a search for a fragment's poses with the learned potential PET-MAD (74 atoms): 130 s on 16 vCPUs (AMD EPYC).", "relaxations with a learned potential, and not DFT (74 atoms): 7 s on one shared H100.", "rev-vdW-DF2 relaxation of a slab, 6 runs (72 to 74 atoms): 23 to 82 s each on 16 vCPUs (AMD EPYC).", "rev-vdW-DF2 single point on a slab, with a search for lower electronic states, 3 runs (72 to 74 atoms): 21 to 200 s each on 16 vCPUs (AMD EPYC).", "r²SCAN+rVV10 single point on a slab, with a search for lower electronic states, 2 runs (72 to 74 atoms): 89 to 103 s each on 16 vCPUs (AMD EPYC).", "optB88-vdW single point on a slab, with a search for lower electronic states, 2 runs (72 to 74 atoms): 32 s each on 16 vCPUs (AMD EPYC).", "RPBE single point on a slab, with a search for lower electronic states, 2 runs (72 to 74 atoms): 26 to 71 s each on 16 vCPUs (AMD EPYC, Intel Xeon).", "rev-vdW-DF2 force constants of an adsorbate by finite differences in the DFT code (74 atoms): 118 s on 16 vCPUs (AMD EPYC)."]}